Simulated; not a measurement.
{"series": "Ions by the loss of S from WSClₙ, in the gas", "what_changes": "the number of Cl ligands, n", "about": "These values are gathered from the members' own records, and the series may have further members that aren't given here. A pair of members is compared in the methods that have both. The methods disagree on it if two put it in opposite orders, each by more than any stated margin, and it's otherwise too close to tell if one is within that margin. Signs are counted likewise. A percentage is null where the mean size is within the margin. Agreement between methods doesn't show that they're right.", "quantities": [{"quantity": "the threshold at 0 K of dissociative attachment, with the electron on what is lost, in eV", "methods_and_checks": ["A threshold is the least energy that an electron has to bring for the parts at rest, with no barrier or resonance calculated, and a negative one means that the step gives out energy. Single points in PySCF, in a triple-zeta basis with diffuse functions (quadruple zeta for CCSD(T)), on ωB97X-D3(BJ) structures, with a shared spin–orbit shift and, unless the value is vertical, zero-point energy. A member may never have been made. Each ion has the lowest form that any start reached. Other isomers weren't searched for, and may lie lower. Thresholds of attachment aren't checked against measurements."], "members": [{"member": "e⁻ + WS → W + S⁻", "note": "The methods disagree on the spin of WS: the quintet is lower in PBE0-D3(BJ) and r²SCAN-D4, by up to 0.31 eV. The relaxed WS is taken as the triplet in every method. The methods disagree on the spin of WS: the singlet is lower in r²SCAN-D4, by up to 0.03 eV. The relaxed WS is taken as the triplet in every method. Its own record has more doubts.", "ωB97M-V": 2.97, "PBE0-D3(BJ)": 2.66, "r²SCAN-D4": 2.6, "B2GP-PLYP-D3(BJ)": 3.35, "CCSD(T)": 3.12}, {"member": "e⁻ + WSCl → WCl + S⁻", "ωB97M-V": 3.33, "PBE0-D3(BJ)": 3.4, "r²SCAN-D4": 3.53, "B2GP-PLYP-D3(BJ)": 3.72, "CCSD(T)": 3.55}, {"member": "e⁻ + WSCl2 → WCl2 + S⁻", "note": "The singlet of WSCl2 lies too close to its triplet to be sure of its spin. The triplet of WCl2 lies too close to its quintet to be sure of its spin.", "ωB97M-V": 3.32, "PBE0-D3(BJ)": 3.44, "r²SCAN-D4": 3.61, "B2GP-PLYP-D3(BJ)": 3.76, "CCSD(T)": 3.53}, {"member": "e⁻ + WSCl3 → WCl3 + S⁻", "ωB97M-V": 2.63, "PBE0-D3(BJ)": 2.83, "r²SCAN-D4": 3.04, "B2GP-PLYP-D3(BJ)": 3.26, "CCSD(T)": 2.92}, {"member": "e⁻ + WSCl4 → WCl4 + S⁻", "note": "ωB97M-V is 0.48 eV from CCSD(T) for this value, so the main value is unsure. CCSD(T) is unsure, since its triples move it by 0.68 eV for this value.", "ωB97M-V": 1.59, "PBE0-D3(BJ)": 1.93, "r²SCAN-D4": 2.14, "B2GP-PLYP-D3(BJ)": 2.45, "CCSD(T)": 2.07}], "agreement": {"margin": 0.05, "all methods": {"on_each_member's_sign": {"agree": 5, "disagree": 0}, "on_each_pair's_order": {"agree": 8, "disagree": 1, "too_close_to_tell": 1}}, "PBE0-D3(BJ) against ωB97M-V": {"on_each_member's_sign": {"agree": 5, "disagree": 0}, "on_each_pair's_order": {"agree": 8, "disagree": 1, "too_close_to_tell": 1}, "mean_difference": 0.084, "mean_absolute_difference_as_percent_of_the_mean_size": 7.5, "mean_absolute_difference_in_changes_between_members_as_percent_of_their_mean_size": 34.3}, "r²SCAN-D4 against ωB97M-V": {"on_each_member's_sign": {"agree": 5, "disagree": 0}, "on_each_pair's_order": {"agree": 8, "disagree": 1, "too_close_to_tell": 1}, "mean_difference": 0.216, "mean_absolute_difference_as_percent_of_the_mean_size": 13.2, "mean_absolute_difference_in_changes_between_members_as_percent_of_their_mean_size": 49.2}, "B2GP-PLYP-D3(BJ) against ωB97M-V": {"on_each_member's_sign": {"agree": 5, "disagree": 0}, "on_each_pair's_order": {"agree": 9, "disagree": 0, "too_close_to_tell": 1}, "mean_difference": 0.54, "mean_absolute_difference_as_percent_of_the_mean_size": 19.5, "mean_absolute_difference_in_changes_between_members_as_percent_of_their_mean_size": 28.8}, "CCSD(T) against ωB97M-V": {"on_each_member's_sign": {"agree": 5, "disagree": 0}, "on_each_pair's_order": {"agree": 9, "disagree": 0, "too_close_to_tell": 1}, "mean_difference": 0.27, "mean_absolute_difference_as_percent_of_the_mean_size": 9.8, "mean_absolute_difference_in_changes_between_members_as_percent_of_their_mean_size": 17.7}}}, {"quantity": "the threshold at 0 K of dissociative ionisation, in eV", "methods_and_checks": ["A threshold is the least energy that an electron has to bring for the parts at rest, with no barrier or resonance calculated, and a negative one means that the step gives out energy. Single points in PySCF, in a triple-zeta basis with diffuse functions (quadruple zeta for CCSD(T)), on ωB97X-D3(BJ) structures, with a shared spin–orbit shift and, unless the value is vertical, zero-point energy. A member may never have been made. Each ion has the lowest form that any start reached. Other isomers weren't searched for, and may lie lower. The check that follows covers only the members that are marked as within it. On 16 measured thresholds of dissociative ionisation (of halomethanes, three hydrides and three carbonyls), ωB97M-V is off by a mean of 0.25 eV (2.1%), which passes the limit of 3% that was set beforehand, as do its trends."], "members": [{"member": "e⁻ + WS → W⁺ + S + 2 e⁻", "note": "The methods disagree on the spin of WS: the quintet is lower in PBE0-D3(BJ) and r²SCAN-D4, by up to 0.31 eV. The relaxed WS is taken as the triplet in every method. The methods disagree on the spin of WS: the singlet is lower in r²SCAN-D4, by up to 0.03 eV. The relaxed WS is taken as the triplet in every method. Its own record has more doubts.", "ωB97M-V": 12.67, "PBE0-D3(BJ)": 12.54, "r²SCAN-D4": 12.65, "B2GP-PLYP-D3(BJ)": 12.88, "CCSD(T)": 12.78}, {"member": "e⁻ + WSCl → WCl⁺ + S + 2 e⁻", "ωB97M-V": 13.36, "PBE0-D3(BJ)": 13.45, "r²SCAN-D4": 13.64, "B2GP-PLYP-D3(BJ)": 13.56, "CCSD(T)": 13.49}, {"member": "e⁻ + WSCl2 → WCl2⁺ + S + 2 e⁻", "note": "The singlet of WSCl2 lies too close to its triplet to be sure of its spin.", "ωB97M-V": 13.48, "PBE0-D3(BJ)": 13.53, "r²SCAN-D4": 13.65, "B2GP-PLYP-D3(BJ)": 13.68, "CCSD(T)": 13.54}, {"member": "e⁻ + WSCl3 → WCl3⁺ + S + 2 e⁻", "note": "The singlet of WCl3⁺ lies too close to its triplet to be sure of its spin.", "ωB97M-V": 13.07, "PBE0-D3(BJ)": 13.13, "r²SCAN-D4": 13.24, "B2GP-PLYP-D3(BJ)": 13.4, "CCSD(T)": 13.2}, {"member": "e⁻ + WSCl4 → WCl4⁺ + S + 2 e⁻", "ωB97M-V": 11.97, "PBE0-D3(BJ)": 12.09, "r²SCAN-D4": 12.23, "B2GP-PLYP-D3(BJ)": 12.43, "CCSD(T)": 12.23}], "agreement": {"margin": 0.05, "all methods": {"on_each_member's_sign": {"agree": 5, "disagree": 0}, "on_each_pair's_order": {"agree": 9, "disagree": 0, "too_close_to_tell": 1}}, "PBE0-D3(BJ) against ωB97M-V": {"on_each_member's_sign": {"agree": 5, "disagree": 0}, "on_each_pair's_order": {"agree": 10, "disagree": 0}, "mean_difference": 0.038, "mean_absolute_difference_as_percent_of_the_mean_size": 0.7, "mean_absolute_difference_in_changes_between_members_as_percent_of_their_mean_size": 14.6}, "r²SCAN-D4 against ωB97M-V": {"on_each_member's_sign": {"agree": 5, "disagree": 0}, "on_each_pair's_order": {"agree": 9, "disagree": 0, "too_close_to_tell": 1}, "mean_difference": 0.172, "mean_absolute_difference_as_percent_of_the_mean_size": 1.4, "mean_absolute_difference_in_changes_between_members_as_percent_of_their_mean_size": 18.6}, "B2GP-PLYP-D3(BJ) against ωB97M-V": {"on_each_member's_sign": {"agree": 5, "disagree": 0}, "on_each_pair's_order": {"agree": 10, "disagree": 0}, "mean_difference": 0.28, "mean_absolute_difference_as_percent_of_the_mean_size": 2.2, "mean_absolute_difference_in_changes_between_members_as_percent_of_their_mean_size": 17.5}, "CCSD(T) against ωB97M-V": {"on_each_member's_sign": {"agree": 5, "disagree": 0}, "on_each_pair's_order": {"agree": 9, "disagree": 0, "too_close_to_tell": 1}, "mean_difference": 0.138, "mean_absolute_difference_as_percent_of_the_mean_size": 1.1, "mean_absolute_difference_in_changes_between_members_as_percent_of_their_mean_size": 11.3}}}, {"quantity": "the threshold at 0 K of dissociative attachment, with the electron on what remains, in eV", "methods_and_checks": ["A threshold is the least energy that an electron has to bring for the parts at rest, with no barrier or resonance calculated, and a negative one means that the step gives out energy. Single points in PySCF, in a triple-zeta basis with diffuse functions (quadruple zeta for CCSD(T)), on ωB97X-D3(BJ) structures, with a shared spin–orbit shift and, unless the value is vertical, zero-point energy. A member may never have been made. Each ion has the lowest form that any start reached. Other isomers weren't searched for, and may lie lower. Thresholds of attachment aren't checked against measurements."], "members": [{"member": "e⁻ + WS → W⁻ + S", "note": "The methods disagree on the spin of WS: the quintet is lower in PBE0-D3(BJ) and r²SCAN-D4, by up to 0.31 eV. The relaxed WS is taken as the triplet in every method. The methods disagree on the spin of WS: the singlet is lower in r²SCAN-D4, by up to 0.03 eV. The relaxed WS is taken as the triplet in every method. Its own record has more doubts.", "ωB97M-V": 4.04, "PBE0-D3(BJ)": 3.97, "r²SCAN-D4": 4.04, "B2GP-PLYP-D3(BJ)": 4.35, "CCSD(T)": 4.05}, {"member": "e⁻ + WSCl → WCl⁻ + S", "ωB97M-V": 3.77, "PBE0-D3(BJ)": 4.13, "r²SCAN-D4": 4.38, "B2GP-PLYP-D3(BJ)": 4.17, "CCSD(T)": 3.91}, {"member": "e⁻ + WSCl2 → WCl2⁻ + S", "note": "The methods disagree on the spin of WCl2⁻: the sextet is lower in PBE0-D3(BJ) and r²SCAN-D4, by up to 0.41 eV. The relaxed WCl2⁻ is taken as the quartet in every method. The singlet of WSCl2 lies too close to its triplet to be sure of its spin.", "ωB97M-V": 3.3, "PBE0-D3(BJ)": 3.73, "r²SCAN-D4": 4.09, "B2GP-PLYP-D3(BJ)": 3.73, "CCSD(T)": 3.49}, {"member": "e⁻ + WSCl3 → WCl3⁻ + S", "note": "CCSD(T) is unsure, since its triples move it by 0.78 eV for this value.", "ωB97M-V": 2.91, "PBE0-D3(BJ)": 3.12, "r²SCAN-D4": 3.44, "B2GP-PLYP-D3(BJ)": 3.52, "CCSD(T)": 3.09}, {"member": "e⁻ + WSCl4 → WCl4⁻ + S", "note": "ωB97M-V is 0.42 eV from CCSD(T) for this value, so the main value is unsure. CCSD(T) is unsure, since its triples move it by 0.93 eV for this value.", "ωB97M-V": 1.42, "PBE0-D3(BJ)": 1.88, "r²SCAN-D4": 2.31, "B2GP-PLYP-D3(BJ)": 2.36, "CCSD(T)": 1.84}], "agreement": {"margin": 0.05, "all methods": {"on_each_member's_sign": {"agree": 5, "disagree": 0}, "on_each_pair's_order": {"agree": 8, "disagree": 1, "too_close_to_tell": 1}}, "PBE0-D3(BJ) against ωB97M-V": {"on_each_member's_sign": {"agree": 5, "disagree": 0}, "on_each_pair's_order": {"agree": 9, "disagree": 1}, "mean_difference": 0.278, "mean_absolute_difference_as_percent_of_the_mean_size": 9.9, "mean_absolute_difference_in_changes_between_members_as_percent_of_their_mean_size": 21.0}, "r²SCAN-D4 against ωB97M-V": {"on_each_member's_sign": {"agree": 5, "disagree": 0}, "on_each_pair's_order": {"agree": 8, "disagree": 1, "too_close_to_tell": 1}, "mean_difference": 0.564, "mean_absolute_difference_as_percent_of_the_mean_size": 18.3, "mean_absolute_difference_in_changes_between_members_as_percent_of_their_mean_size": 33.4}, "B2GP-PLYP-D3(BJ) against ωB97M-V": {"on_each_member's_sign": {"agree": 5, "disagree": 0}, "on_each_pair's_order": {"agree": 10, "disagree": 0}, "mean_difference": 0.538, "mean_absolute_difference_as_percent_of_the_mean_size": 17.4, "mean_absolute_difference_in_changes_between_members_as_percent_of_their_mean_size": 24.1}, "CCSD(T) against ωB97M-V": {"on_each_member's_sign": {"agree": 5, "disagree": 0}, "on_each_pair's_order": {"agree": 10, "disagree": 0}, "mean_difference": 0.188, "mean_absolute_difference_as_percent_of_the_mean_size": 6.1, "mean_absolute_difference_in_changes_between_members_as_percent_of_their_mean_size": 14.3}}}]}